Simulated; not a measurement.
{"material": "amorphous SiO₂/largely crystalline HfO₂ with an oxide layer of 50% Hg and 50% Yb", "family": "dipole layers between amorphous silica and largely crystalline hafnia", "design": {"dopant": "Yb", "codopant": "Hg", "share": 50}, "added_cations_1e14_per_cm2": {"Hg": 3.63, "Yb": 3.63}, "method": "Learned potentials made this structure. NEP89 quenched the two films, and PET-MAD relaxed them, and then, with every mass set to 25 u, melted the middle of the stack at 5000 K, held it at 3200 K for 4.5 ps, cooled it to 1400 K in 9 ps and then to 100 K, and relaxed it. r²SCAN in VASP at 420 eV (PAW, Γ point, dipole correction) then relaxed it for up to 12 steps, towards 0.12 eV/Å. Atoms tagged 0 stayed where the potentials put them, and those tagged 2 moved as one body. A threshold shift is the vacuum step of a blank, which is the same stack with a layer of HfO₂, less this stack's. The learned potential is poor for open 4f shells, so it melted Lu in place of Yb, and only the DFT relaxation tells the two apart. There Yb is trivalent, with its 4f electrons held in the core, so their levels are left out of the gap. Our DFT code has no PAW file of Eu, Gd or Yb with 4f in the core, so VASP calculated these cells. The undoped ones are our DFT code's.", "check_against_measurements": "This method missed its check: for six elements, differences between mean shifts were 0.32 V off, where 0.25 was allowed and predicting no change gives 0.44. That supports a large change's direction, and not its size. The other quantities are unchecked. No measured shift was compared for Hg. No measured shift was compared for Yb.", "limits": "There is no silicon channel, gate metal or fixed charge, and the layer was put at the interface by hand. The potentials have no explicit long-range electrostatics. PET-MAD's energies favour large dipoles more than r²SCAN's do, so it probably exaggerates differences between layers. The slab's free faces can set its gap. The melt's height is fixed by an assumed volume for each oxide, which the added thickness mostly repeats.", "note": "This is one small glass. Its step scatters from glass to glass by 0.6 to 1.2 V, depending on the layer, so only the mean of many is a prediction. A state's shares are of its weight inside VASP's PAW spheres, and another division would give other shares.", "zero_of_the_shifts": "The blank only adds HfO₂ to HfO₂, which should shift nothing, yet its vacuum step lies 0.26 ± 0.05 V from that of the stack with no layer, for an unknown cause. So the zero of these shifts is unsure by about that much, and those from the blank were mostly more negative than the measured ones.", "r2SCAN": {"vacuum_step_hafnia_less_silica_eV": -1.201, "slab_gap_eV": 0.838, "highest_filled_state_shares": {"O": 0.88, "Si": 0.0, "Hf": 0.06, "Hg": 0.05, "Yb": 0.01}, "lowest_empty_state_shares": {"O": 0.47, "Si": 0.01, "Hf": 0.01, "Hg": 0.5, "Yb": 0.02}, "threshold_shift_V": 0.185, "largest_force_left_eV_per_angstrom": 0.352, "dopants": {"Hg": {"effective_coordination_number": 2.94, "oxygen_bond_angstrom": 2.184, "share_of_its_oxygens_on_Si": 0.25, "share_of_its_oxygens_on_Hf": 0.67}, "Yb": {"effective_coordination_number": 5.32, "oxygen_bond_angstrom": 2.207, "share_of_its_oxygens_on_Si": 0.44, "share_of_its_oxygens_on_Hf": 0.56}}, "Si_O_Si_bridges": 42, "oxygens_on_one_Si": 12, "O_O_bonds": 0}, "structure_from_the_learned_potentials": {"cell_angstrom": [10.5, 10.5, 29.0], "elements": "O Si O O O Si Si Si Si O O Si O O O O Si O O O O O O Si O Si O O O O O Si O O O O Si O O Si O O Si O Si Si O O O Si Si Si Si O Si Si O Si O O O Si Si O O O O O O O O O O Hf O O O Hf Hf Hf O O O Hf O O O O Hf Hf Hf Hf O Hf Hf O O O O O Hf Hf O O O Hf Hf Hf O O O O O O O Hf O O O O O O O Hf O O Hf Hf Hf O O Hf O O O O Hf O O O O O O Hf O Hg O O O O Yb Hg Yb Yb O Hg Hg O O Yb O O", "tags": "100111011111110000011000110101110111101010111000010100011101000001110001222211122121211111112122112221212221222211121112211212122111221122112212111111111111111111", "positions_angstrom": [[3.297, 1.156, 11.937], [4.524, 10.298, 5.86], [1.972, 4.996, 6.406], [3.16, 0.097, 9.595], [2.792, 4.831, 11.241], [2.956, 4.701, 12.875], [3.104, 3.962, 6.976], [0.212, 7.315, 15.651], [6.069, 9.366, 11.175], [0.863, 8.466, 10.36], [10.074, 6.312, 14.541], [0.682, 9.595, 11.527], [4.291, 3.861, 13.316], [7.573, 3.445, 10.761], [4.598, 0.019, 7.498], [3.506, 0.895, 5.196], [0.924, 6.164, 6.871], [7.426, 4.479, 6.253], [9.435, 8.549, 8.57], [1.845, 7.113, 15.859], [8.736, 0.347, 9.733], [1.912, 10.171, 6.801], [0.801, 6.593, 8.44], [9.848, 1.529, 6.204], [1.72, 9.312, 12.684], [8.77, 5.606, 13.83], [3.828, 8.836, 5.636], [6.957, 0.258, 11.547], [4.62, 3.964, 6.309], [1.895, 3.735, 13.678], [4.948, 9.27, 12.27], [10.424, 7.563, 9.422], [3.237, 8.404, 8.154], [7.021, 2.802, 13.246], [8.128, 6.58, 12.704], [7.289, 8.313, 11.066], [2.432, 1.153, 10.572], [7.57, 10.186, 7.453], [7.736, 5.22, 14.959], [2.565, 8.672, 6.68], [9.576, 9.727, 11.971], [9.697, 3.078, 6.611], [8.208, 3.129, 12.25], [7.045, 5.879, 10.265], [7.989, 6.878, 11.124], [2.15, 1.126, 6.08], [9.974, 0.565, 7.517], [9.91, 5.659, 6.487], [6.497, 2.114, 6.84], [3.315, 3.865, 9.981], [7.138, 0.727, 6.27], [8.606, 0.383, 11.329], [8.919, 4.444, 6.959], [8.658, 4.427, 8.577], [4.135, 9.626, 8.783], [7.308, 4.47, 9.517], [5.424, 9.286, 9.674], [3.302, 6.969, 14.952], [6.092, 4.233, 8.455], [2.24, 2.618, 9.908], [2.488, 2.455, 6.975], [8.942, 10.105, 8.335], [6.124, 3.7, 6.912], [1.508, 7.546, 6.197], [8.492, 1.073, 5.425], [9.2, 4.276, 12.905], [0.952, 0.555, 10.85], [9.446, 6.752, 10.426], [3.309, 4.565, 8.441], [6.03, 0.002, 5.324], [0.724, 1.404, 5.347], [4.709, 3.249, 10.444], [3.514, 2.634, 21.986], [5.264, 3.75, 22.267], [0.017, 5.161, 21.785], [5.257, 5.121, 23.736], [2.91, 6.175, 13.566], [6.945, 0.104, 19.641], [7.011, 5.438, 19.621], [7.017, 1.168, 23.376], [7.015, 10.411, 21.794], [3.593, 1.64, 18.177], [1.763, 10.371, 23.748], [5.279, 2.758, 18.441], [7.011, 7.885, 21.977], [3.493, 7.18, 18.242], [1.737, 9.177, 20.107], [7.201, 6.631, 17.79], [1.689, 8.103, 18.26], [3.483, 0.128, 19.581], [0.015, 5.251, 19.708], [1.85, 2.802, 18.428], [3.502, 5.161, 21.785], [8.786, 2.672, 18.524], [8.768, 3.749, 22.27], [8.761, 5.124, 23.737], [10.452, 4.009, 18.181], [2.648, 9.784, 17.798], [8.769, 10.372, 23.746], [5.264, 10.372, 23.75], [5.262, 9.002, 22.277], [3.553, 5.593, 19.645], [3.511, 10.41, 21.793], [10.259, 7.031, 17.233], [0.016, 2.634, 21.987], [3.508, 6.412, 23.37], [1.765, 3.752, 22.273], [0.023, 0.144, 19.702], [0.016, 10.412, 21.789], [0.01, 7.886, 21.98], [5.268, 2.314, 23.796], [1.757, 7.565, 23.8], [8.734, 3.953, 20.141], [3.545, 4.187, 18.25], [1.556, 6.52, 19.568], [3.516, 1.165, 23.376], [5.361, 3.977, 20.118], [7.064, 4.074, 18.092], [8.754, 1.253, 19.959], [1.767, 2.314, 23.804], [5.262, 7.562, 23.798], [4.456, 6.163, 15.734], [5.294, 1.283, 19.883], [7.009, 6.415, 23.366], [7.071, 1.561, 18.079], [7.007, 5.16, 21.781], [3.438, 10.047, 13.48], [8.762, 9.002, 22.273], [0.016, 1.163, 23.377], [5.295, 3.068, 16.283], [7.118, 9.297, 18.016], [8.694, 8.004, 18.365], [7.018, 2.635, 21.983], [8.758, 7.564, 23.797], [10.499, 1.5, 18.141], [5.351, 6.459, 19.859], [1.76, 9.002, 22.274], [3.51, 7.885, 21.986], [3.713, 8.496, 14.704], [1.73, 4.047, 20.171], [1.761, 5.122, 23.747], [8.766, 2.315, 23.803], [8.731, 9.2, 20.104], [0.01, 6.416, 23.37], [9.691, 1.42, 15.454], [8.454, 9.996, 15.014], [8.88, 6.527, 19.732], [10.403, 9.352, 18.122], [1.774, 1.275, 19.908], [4.755, 1.107, 14.059], [0.93, 0.398, 16.303], [5.295, 8.142, 17.923], [6.2, 5.138, 16.266], [5.226, 2.265, 12.216], [10.41, 8.891, 15.361], [6.618, 1.347, 15.357], [0.232, 2.73, 14.327], [5.194, 9.354, 20.103], [9.094, 1.782, 11.989], [3.434, 2.552, 15.048], [1.805, 2.535, 16.473], [2.313, 0.657, 14.767]]}, "structure_after_r2SCAN": {"cell_angstrom": [10.5, 10.5, 29.0], "elements": "O Si O O O Si Si Si Si O O Si O O O O Si O O O O O O Si O Si O O O O O Si O O O O Si O O Si O O Si O Si Si O O O Si Si Si Si O Si Si O Si O O O Si Si O O O O O O O O O O Hf O O O Hf Hf Hf O O O Hf O O O O Hf Hf Hf Hf O Hf Hf O O O O O Hf Hf O O O Hf Hf Hf O O O O O O O Hf O O O O O O O Hf O O Hf Hf Hf O O Hf O O O O Hf O O O O O O Hf O Hg O O O O Yb Hg Yb Yb O Hg Hg O O Yb O O", "tags": "100111011111110000011000110101110111101010111000010100011101000001110001222211122121211111112122112221212221222211121112211212122111221122112212111111111111111111", "positions_angstrom": [[3.333, 1.084, 11.976], [4.524, 10.298, 5.86], [1.972, 4.996, 6.406], [3.15, 0.067, 9.621], [2.763, 4.812, 11.184], [2.872, 4.618, 12.804], [3.104, 3.962, 6.976], [0.162, 7.14, 15.487], [6.071, 9.278, 11.15], [0.854, 8.444, 10.337], [10.127, 6.136, 14.346], [0.711, 9.535, 11.512], [4.19, 3.752, 13.265], [7.559, 3.259, 10.657], [4.598, 0.019, 7.498], [3.506, 0.895, 5.196], [0.924, 6.164, 6.871], [7.426, 4.479, 6.253], [9.435, 8.549, 8.57], [1.77, 6.946, 15.773], [8.735, 0.336, 9.736], [1.912, 10.171, 6.801], [0.801, 6.593, 8.44], [9.848, 1.529, 6.204], [1.732, 9.198, 12.668], [8.768, 5.515, 13.697], [3.828, 8.836, 5.636], [6.963, 0.153, 11.595], [4.62, 3.964, 6.309], [1.782, 3.645, 13.561], [4.967, 9.113, 12.258], [10.41, 7.542, 9.4], [3.237, 8.404, 8.154], [6.993, 2.772, 13.184], [8.137, 6.622, 12.698], [7.3, 8.253, 10.972], [2.443, 1.123, 10.603], [7.57, 10.186, 7.453], [7.765, 5.092, 14.832], [2.565, 8.672, 6.68], [9.567, 9.656, 11.969], [9.697, 3.078, 6.611], [8.168, 3.054, 12.168], [7.055, 5.74, 10.366], [7.996, 6.822, 11.098], [2.15, 1.126, 6.08], [9.974, 0.565, 7.517], [9.91, 5.659, 6.487], [6.497, 2.114, 6.84], [3.304, 3.839, 9.952], [7.138, 0.727, 6.27], [8.588, 0.33, 11.308], [8.919, 4.444, 6.959], [8.658, 4.427, 8.577], [4.135, 9.626, 8.783], [7.311, 4.394, 9.504], [5.434, 9.302, 9.663], [3.226, 6.848, 14.898], [6.092, 4.233, 8.455], [2.236, 2.577, 9.938], [2.488, 2.455, 6.975], [8.942, 10.105, 8.335], [6.124, 3.7, 6.912], [1.508, 7.546, 6.197], [8.492, 1.073, 5.425], [9.163, 4.242, 12.706], [0.961, 0.524, 10.919], [9.444, 6.712, 10.397], [3.309, 4.565, 8.441], [6.03, 0.002, 5.324], [0.724, 1.404, 5.347], [4.694, 3.208, 10.422], [3.21, 2.439, 21.688], [4.96, 3.555, 21.969], [-0.287, 4.965, 21.487], [4.953, 4.926, 23.438], [2.842, 6.085, 13.508], [6.664, -0.162, 19.335], [6.763, 5.241, 19.371], [6.713, 0.972, 23.078], [6.711, 10.216, 21.496], [3.251, 1.474, 17.888], [1.459, 10.176, 23.45], [4.886, 2.678, 18.168], [6.707, 7.689, 21.679], [3.222, 7.041, 18.099], [1.46, 9.004, 19.847], [7.008, 6.383, 17.527], [1.414, 7.891, 18.101], [3.211, -0.053, 19.302], [-0.278, 5.049, 19.444], [1.525, 2.62, 18.206], [3.198, 4.966, 21.487], [8.531, 2.496, 18.22], [8.464, 3.554, 21.972], [8.457, 4.929, 23.439], [10.136, 3.812, 17.886], [2.357, 9.6, 17.547], [8.465, 10.176, 23.448], [4.96, 10.177, 23.452], [4.958, 8.807, 21.979], [3.305, 5.433, 19.417], [3.207, 10.215, 21.495], [10.079, 6.854, 17.01], [-0.288, 2.439, 21.689], [3.204, 6.217, 23.072], [1.461, 3.556, 21.975], [-0.272, -0.037, 19.442], [-0.288, 10.217, 21.491], [-0.294, 7.691, 21.682], [4.964, 2.119, 23.498], [1.453, 7.37, 23.502], [8.469, 3.751, 19.852], [3.202, 4.011, 18.036], [1.27, 6.302, 19.342], [3.212, 0.97, 23.078], [5.02, 3.82, 19.846], [6.789, 3.806, 17.884], [8.409, 1.051, 19.594], [1.463, 2.119, 23.506], [4.958, 7.367, 23.5], [4.386, 6.057, 15.671], [5.107, 1.103, 19.428], [6.705, 6.22, 23.068], [6.921, 1.268, 17.501], [6.703, 4.965, 21.483], [3.448, 9.89, 13.424], [8.458, 8.807, 21.975], [-0.288, 0.968, 23.079], [4.956, 3.036, 16.128], [6.903, 9.07, 17.69], [8.454, 7.8, 18.113], [6.714, 2.44, 21.685], [8.454, 7.369, 23.499], [10.265, 1.306, 17.872], [5.118, 6.267, 19.542], [1.456, 8.807, 21.976], [3.206, 7.69, 21.688], [3.66, 8.378, 14.679], [1.375, 3.817, 19.889], [1.457, 4.927, 23.449], [8.462, 2.12, 23.505], [8.417, 9.005, 19.814], [-0.294, 6.221, 23.072], [9.486, 1.174, 15.252], [8.753, 9.942, 14.246], [8.616, 6.331, 19.476], [10.143, 9.149, 17.904], [1.49, 1.074, 19.638], [4.886, 0.92, 14.052], [0.906, 0.164, 16.176], [5.057, 7.912, 17.585], [6.124, 4.942, 16.039], [5.225, 2.242, 12.175], [10.437, 8.724, 15.156], [6.228, 0.939, 15.578], [0.079, 2.617, 14.196], [4.91, 9.186, 19.803], [9.08, 1.698, 12.015], [3.24, 2.459, 14.93], [1.488, 2.413, 16.205], [2.336, 0.511, 14.68]]}, "run_times": ["melt and quench of 2 cells with the learned potential PET-MAD, 64 runs (162 atoms): 2,066 to 5,110 s each on 4 vCPUs (AMD EPYC, Intel Xeon).", "r²SCAN relaxation in VASP, 114 runs (162 atoms): 1,235 to 19,064 s each on 16 vCPUs (AMD EPYC, Intel Xeon).", "HSE06 single point in VASP, 3 runs (162 atoms): 1,603 to 1,974 s each on 16 vCPUs (AMD EPYC)."]}